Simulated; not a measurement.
{"formula": "C8H22I6N2Sn2", "space_group": "C2/c", "property": "band gap", "method": {"name": "HSE06, without phonons or spin–orbit coupling, but for the values that name the coupling", "program": "dft", "known_error": "In our tests on 150 semiconductors to which it gave 1 to 4 eV, HSE06 missed the measured gap by 0.3 eV on average, and was up to about 1 eV too narrow in ionic ones."}, "notes": ["HSE06's band edges were sought on its k-mesh, at points where the ground state's bands lie at or near their edges, and where its own levels pointed to a narrower gap. So a place that symmetry doesn't fix is usually taken from those bands, and is only rough.", "The change that spin–orbit coupling makes to the gap is from HSE06 made self-consistent with it.", "HSE06's band edges weren't searched for again with the coupling, so its gap with that may really be narrower.", "If this is a halide perovskite, its gap with the coupling is far too narrow: in our tests by 0.5 eV with germanium, and in static cubic cells by 1.1 to 2.1 with tin and 1.5 with lead.", "Coordinates of k are in the reciprocal axes of the conventional cell."], "caution": "The crystal's structure or ground state is in some doubt; see the notes after the results.", "structure": {"cell": {"a": 21.058, "b": 13.374, "c": 8.639, "beta": 109.21}, "sites": [["N", "8f", 0.1493, 0.2249, 0.185], ["H", "8f", 0.0274, 0.3974, 0.0497], ["H", "8f", 0.0501, 0.4392, 0.7094], ["H", "8f", 0.0501, 0.3336, 0.2375], ["H", "8f", 0.067, 0.4912, 0.3907], ["H", "8f", 0.1, 0.2075, 0.1694], ["H", "8f", 0.1261, 0.3172, 0.9782], ["H", "8f", 0.1426, 0.478, 0.136], ["H", "8f", 0.1646, 0.4118, 0.3204], ["H", "8f", 0.1691, 0.1676, 0.1349], ["H", "8f", 0.1744, 0.2266, 0.3093], ["H", "8f", 0.2087, 0.3302, 0.1189], ["Sn", "8f", 0.0982, 0.0835, 0.6298], ["C", "8f", 0.0374, 0.4914, 0.2598], ["C", "8f", 0.059, 0.4024, 0.1788], ["C", "8f", 0.1328, 0.4085, 0.1914], ["C", "8f", 0.1559, 0.3232, 0.1077], ["I", "4e", 0, 0.1148, 0.25], ["I", "4e", 0, 0.7911, 0.25], ["I", "8f", 0.1663, 0.2721, 0.6219], ["I", "8f", 0.2003, 0.0247, 0.9659]], "relaxed_in": "r²SCAN+rVV10", "starting_structure": "a measured one from the Crystallography Open Database"}, "values": {"band_gap_eV": 2.98, "gap_type": "indirect", "valence_top_at": "near k = (1.07, 0, −0.4)", "conduction_bottom_at": "Γ", "least_direct_gap_eV": 3.09, "least_direct_gap_at": "Γ", "band_gap_with_spin_orbit_eV": 2.83, "least_direct_gap_with_spin_orbit_eV": 2.94}, "ground_state": {"method": "r²SCAN+rVV10", "program": "dft", "energy_above_hull_meV_per_atom": 34, "band_gap_eV": 2.61, "band_gap_with_spin_orbit_eV": 2.47, "magnetic_order": "none"}, "notes_on_the_results": {"notes": ["The remaining notes are on the crystal's structure and ground state.", "The ground state's band edges weren't searched for again with spin–orbit coupling, so its gap with that may be too wide."]}, "run_times": {"this_property": ["HSE06 single point with band energies, 2 runs (80 atoms, 6 k-points): 33 s (bands at 1 k-point) and 59 s (bands at 5 k-points) on 32 vCPUs (AMD EPYC).", "HSE06+SOC single point with band energies (80 atoms, 6 k-points, bands at 1 k-point): 4.1 min on 32 vCPUs (AMD EPYC).", "Together these used 3.0 vCPU-hours."]}}